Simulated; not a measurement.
{"formula": "CaAl2Si6O16", "space_group": "P1", "property": "electronic permittivity and Born charges", "method": {"name": "HSE06 perturbation theory, with the ions held, on the structure from r²SCAN", "program": "dft", "known_error": "In our tests of HSE06 on 19 crystals without moments, the electronic permittivity was typically 2% from the measured one, and at worst 35% too low."}, "notes": ["The indices and the reflectance, at normal incidence, hold well below the gap and above the vibrations, and the polarisability is by Clausius and Mossotti's relation. A single permittivity is a mean over directions, and the single index and the reflectance follow from the mean electronic permittivity. The principal indices are listed lowest first, and the birefringence is their spread.", "Tensors have x along a and y in the plane of a and b, and a Born tensor is that of the atom at its site's listed position, with a row for each direction of the field. An element's sites are numbered in the structure's order.", "The structure's stability wasn't tested in HSE06.", "The remaining notes are on the crystal's structure and ground state.", "The gap in r²SCAN is typically 20 to 30% too narrow, by our tests."], "values": {"electronic_permittivity": 2.26, "refractive_index": 1.5, "principal_refractive_indices": [1.494, 1.502, 1.514], "birefringence": 0.019, "reflectance_below_the_gap": 0.04, "electronic_polarisability_Å3_per_formula_unit": 24.8, "electronic_permittivity_tensor": [[2.25, 0, -0.02], [0, 2.26, 0], [-0.02, 0, 2.28]], "born_charges_e": [{"site": "Ca", "mean": 2.31, "tensor": [[1.98, -0.06, -0.15], [-0.04, 2.49, -0.04], [0.01, -0.02, 2.47]]}, {"site": "Al1", "mean": 2.67, "tensor": [[2.62, 0.2, 0.03], [0.08, 2.42, -0.1], [-0.32, -0.03, 2.96]]}, {"site": "Al2", "mean": 2.64, "tensor": [[2.6, 0.2, -0.18], [-0.07, 2.84, 0.26], [0.07, -0.02, 2.47]]}, {"site": "Si1", "mean": 3.27, "tensor": [[3.29, -0.21, 0.03], [0.09, 2.93, 0.23], [-0.41, 0.07, 3.59]]}, {"site": "Si2", "mean": 3.31, "tensor": [[3.34, 0.31, -0.01], [-0.12, 3.02, -0.21], [-0.34, -0.06, 3.58]]}, {"site": "Si3", "mean": 3.13, "tensor": [[3.07, -0.28, 0.05], [-0.02, 2.94, 0.16], [-0.24, 0.14, 3.38]]}, {"site": "Si4", "mean": 3.12, "tensor": [[3.18, -0.19, -0.04], [-0.02, 3.37, -0.27], [0.12, 0.04, 2.81]]}, {"site": "Si5", "mean": 3.28, "tensor": [[3.4, 0.2, -0.06], [-0.18, 3.42, 0.43], [0.23, 0.05, 3.02]]}, {"site": "Si6", "mean": 3.19, "tensor": [[3.25, -0.25, -0.21], [0.16, 3.24, -0.35], [0.08, -0.07, 3.08]]}, {"site": "O1", "mean": -1.74, "tensor": [[-2.1, 0.5, -0.62], [0.49, -1.5, 0.15], [-0.63, 0.12, -1.64]]}, {"site": "O2", "mean": -1.75, "tensor": [[-1.91, -0.26, -0.52], [-0.3, -1.42, -0.02], [-0.55, 0.09, -1.91]]}, {"site": "O3", "mean": -1.75, "tensor": [[-1.22, 0.03, 0.49], [0.05, -1.01, -0.12], [0.78, -0.1, -3.01]]}, {"site": "O4", "mean": -1.69, "tensor": [[-1.35, -0.01, 0.44], [-0.03, -1.08, 0.03], [0.67, -0.01, -2.63]]}, {"site": "O5", "mean": -1.74, "tensor": [[-2.19, 0.55, -0.26], [0.57, -1.47, 0.07], [-0.23, -0.02, -1.55]]}, {"site": "O6", "mean": -1.75, "tensor": [[-2.35, -0.61, -0.62], [-0.61, -1.39, -0.29], [-0.59, -0.22, -1.51]]}, {"site": "O7", "mean": -1.63, "tensor": [[-1.21, -0.06, 0.03], [0, -2.53, 0.01], [0.09, -0.01, -1.16]]}, {"site": "O8", "mean": -1.72, "tensor": [[-1.1, 0.03, 0], [0.09, -3.01, -0.03], [-0.03, -0.01, -1.04]]}, {"site": "O9", "mean": -1.67, "tensor": [[-2.18, -0.54, 0.72], [-0.54, -1.33, 0.37], [0.68, 0.32, -1.48]]}, {"site": "O10", "mean": -1.58, "tensor": [[-1.93, 0.45, 0.42], [0.48, -1.39, -0.29], [0.41, -0.21, -1.43]]}, {"site": "O11", "mean": -1.71, "tensor": [[-1.6, -0.25, -0.33], [-0.24, -1.51, -0.09], [-0.42, -0.06, -2.03]]}, {"site": "O12", "mean": -1.7, "tensor": [[-1.33, 0.16, -0.34], [0.16, -1.48, 0.04], [-0.48, 0.02, -2.3]]}, {"site": "O13", "mean": -1.57, "tensor": [[-1.86, -0.28, 0.46], [-0.34, -1.28, 0.27], [0.45, 0.17, -1.59]]}, {"site": "O14", "mean": -1.62, "tensor": [[-2.04, 0.51, 0.62], [0.51, -1.37, -0.35], [0.58, -0.25, -1.46]]}, {"site": "O15", "mean": -1.61, "tensor": [[-1.18, -0.05, 0.02], [-0.09, -2.58, 0.01], [-0.04, 0.02, -1.08]]}, {"site": "O16", "mean": -1.68, "tensor": [[-1.2, -0.08, 0.05], [-0.12, -2.34, 0.11], [0.12, 0.08, -1.51]]}]}, "structure": {"cell": {"a": 4.846, "b": 8.372, "c": 8.674, "alpha": 89.61, "beta": 89.75, "gamma": 89.21}, "sites": [["Ca", "1a", 0.0194, 0.0132, -0.0132], ["Al", "1a", 0.0005, 0.8516, 0.6662], ["Al", "1a", 0.7959, 0.717, 0.1661], ["Si", "1a", 0.0412, 0.2319, 0.6693], ["Si", "1a", 0.2878, 0.2118, 0.3312], ["Si", "1a", 0.3, 0.8496, 0.3336], ["Si", "1a", 0.5184, 0.7317, 0.8471], ["Si", "1a", 0.5586, 0.3628, 0.8394], ["Si", "1a", 0.7839, 0.3459, 0.1596], ["O", "1a", 0.0371, 0.2193, 0.2026], ["O", "1a", 0.0796, 0.8428, 0.1909], ["O", "1a", 0.1589, 0.2596, 0.4969], ["O", "1a", 0.1447, 0.8226, 0.4918], ["O", "1a", 0.2215, 0.8202, 0.8274], ["O", "1a", 0.2882, 0.2595, 0.7954], ["O", "1a", 0.4164, 0.0351, 0.3245], ["O", "1a", 0.4682, 0.5408, 0.884], ["O", "1a", 0.5308, 0.332, 0.2812], ["O", "1a", 0.5522, 0.7304, 0.3078], ["O", "1a", 0.6702, 0.8125, -0.0049], ["O", "1a", 0.6871, 0.2685, 0.9924], ["O", "1a", 0.703, 0.748, 0.6965], ["O", "1a", 0.7903, 0.3575, 0.7044], ["O", "1a", 0.8968, 0.5199, 0.1403], ["O", "1a", 0.9309, 0.0567, 0.7088]], "relaxed_in": "r²SCAN", "starting_structure": "a calculated one from the Materials Project"}, "ground_state": {"method": "r²SCAN", "program": "dft", "energy_above_hull_meV_per_atom": 43, "magnetic_order": "none"}, "run_times": {"this_property": ["HSE06 single point (25 atoms, 8 k-points): 33 s on 16 vCPUs (Intel Xeon).", "HSE06 DFPT permittivity and Born charges with their ground state (25 atoms, 8 k-points, further k-points of its own for the field's response): 2.4 min on 16 vCPUs (Intel Xeon).", "Together these used 47 vCPU-minutes."]}}